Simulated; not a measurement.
{"formula": "La2AuScTe5", "space_group": "Cmc2_1", "property": "orbital make-up of the electronic states", "method": {"name": "r²SCAN+rVV10, with Löwdin's projections of the states", "program": "our DFT code", "known_error": "In our tests on 61 crystals, our DFT code and VASP agreed within 0.05 eV on a centre and 1 point on a share nine times in ten, but another choice of orbitals often changes a share by 10 to 60% of itself, and typically moves a centre by 0.1 eV, or by 0.3 for an early metal's d and 0.7 for a metal's p."}, "notes": ["Our DFT code projects the states on free atoms' orbitals, made orthogonal by Löwdin's method, and our own script averages over energy, so counts and shares are approximate.", "A shell's centre is the mean energy of the middle 80% of its filled states, over all its element's atoms, and its marks are the means around their 10% and 90% points. Its count includes its share of the bonds, so a formally empty shell has one too.", "Energies are from the valence-band top, and states are counted down to −12 eV, or −17 for La 5d, Sc 3d, Te 5s and Te 5p. A shell may have gaps between its marks, so its centre is a mean and needn't be a level. Weight in a distant band can pull a mark far out, and the centre too.", "The shares of the highest filled and the lowest empty state are means over any states that are degenerate with them. Those within 0.3 eV can differ, since a flatter band nearby can outweigh that state.", "The rest of the states lies in shells that aren't named, such as most elements' outer s, or in no orbital, as between the atoms. Most metals' empty p shells aren't projected on, so their neighbours' counts and shares take in part of that weight.", "The d shells of La and Sc are wide enough to take in part of the neighbours' states, so their weight in the filled states can be too high.", "The f shell of La is empty in the free atom, so its count is mixed in from other states, and its weight in the filled states depends much on the projection.", "r²SCAN puts the empty f levels of La too low, so their share of the lowest empty states can be too high.", "These states are calculated without spin–orbit coupling, which would split Au 5d and Te 5p, and could mix or swap the make-up of the band edges.", "The remaining notes are on the crystal's structure and ground state.", "The ground state's band edges weren't searched for again with spin–orbit coupling, so its gap with that may be too wide. The ground state's two gaps alone don't show whether spin–orbit coupling has inverted the bands.", "Without spin–orbit coupling, a narrow gap in r²SCAN+rVV10 of a compound of Sb, Te, Hg or Tl can be too wide as well as too narrow."], "values": {"filled_shells": {"La 5d": {"electrons_per_atom": 1.9, "centre_eV": null, "lower_mark_eV": null, "upper_mark_eV": -1.5}, "La 4f": {"electrons_per_atom": 0.2, "centre_eV": -2.1, "lower_mark_eV": -4.7, "upper_mark_eV": -0.8}, "Au 5d": {"electrons_per_atom": 9.7, "centre_eV": -4.76, "lower_mark_eV": -5.7, "upper_mark_eV": -2.4}, "Sc 3d": {"electrons_per_atom": 1.8, "centre_eV": -2.69, "lower_mark_eV": null, "upper_mark_eV": -0.9}, "Te 5s": {"electrons_per_atom": 1.7, "centre_eV": -11.52, "lower_mark_eV": -12.2, "upper_mark_eV": -9.5}, "Te 5p": {"electrons_per_atom": 4.5, "centre_eV": -3.06, "lower_mark_eV": -5.3, "upper_mark_eV": -1.3}}, "shares_within_0.3_eV_of_the_valence_band_top_percent": {"Te 5p": 60, "Sc 3d": 14, "Au 5d": 13, "La 5d": 6, "La 4f": 3, "the rest": 4}, "shares_within_0.3_eV_of_the_conduction_band_bottom_percent": {"Sc 3d": 39, "La 5d": 21, "Te 5p": 17, "La 4f": 11, "Au 5d": 3, "Te 5s": 1, "the rest": 8}, "shares_of_the_highest_filled_state_percent": {"Te 5p": 64, "Sc 3d": 15, "Au 5d": 13, "La 5d": 4, "La 4f": 2, "the rest": 2}, "shares_of_the_lowest_empty_state_percent": {"Sc 3d": 49, "La 5d": 21, "La 4f": 10, "Te 5p": 10, "Au 5d": 2, "Te 5s": 1, "the rest": 8}}, "structure": {"cell": {"a": 4.347, "b": 18.966, "c": 12.997}, "sites": [["La", "4a", 0, 0.115, 0], ["La", "4a", 0, 0.1242, 0.3813], ["Au", "4a", 0, 0.4252, 0.2371], ["Sc", "4a", 0, 0.1871, 0.6803], ["Te", "4a", 0, 0.042, 0.6249], ["Te", "4a", 0, 0.2898, 0.0283], ["Te", "4a", 0, 0.3007, 0.343], ["Te", "4a", 0, 0.3484, 0.6885], ["Te", "4a", 0, 0.499, 0.9164]], "relaxed_in": "r²SCAN+rVV10", "starting_structure": "a calculated one from the Alexandria database"}, "ground_state": {"method": "r²SCAN+rVV10", "program": "our DFT code", "energy_above_hull_meV_per_atom": 37, "magnetic_order": "none"}, "notes_on_the_results": {"notes": ["Part of La 5d lies far down, among the s bands, which pull its lower mark down to −9.7 eV, and can pull its centre too, which comes out at −3.50 eV, so neither is given as a value.", "Part of Sc 3d lies far down, among the s bands, which pull its lower mark down to −7.3 eV, so that isn't given as a value."]}, "run_times": {"this_property": ["Our DFT code, r²SCAN+rVV10 single point with density of states (18 atoms, 147 k-points, 845-point k-mesh for the density of states): 3.4 min on 16 vCPUs (AMD EPYC)."]}}